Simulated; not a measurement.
{"material": "amorphous C₄₆H₃₂Si₂₂ at 2.333 g/cm³", "family": "covalent amorphous films", "design": {"base": "C", "second": "Si", "second_percent": 22, "third": "H", "third_percent": 32, "fourth": null, "fourth_percent": 0, "packing": 97}, "nominal_atomic_percent": {"C": 46.0, "H": 32.0, "Si": 22.0}, "method": "One cell of this glass, which learned potentials quenched from the melt and DFT then relaxed. One cell's values scatter about the glass's. Springs hindered gas molecules from forming while it was hot, and where there is Si they also hinder any O from bonding to C or H. The density is an input. So fast a quench leaves far more dangling bonds than a real film has, and the composition may really crystallise or unmix. VASP then calculated the cells in r²SCAN+rVV10 at one k-point, without spin. A learned potential proposes how the ions follow a strain or a field, and directions in which it slides are pinned. That can leave one cell's modulus a fifth too high. The moduli are Voigt's averages, an upper bound. Neighbours are counted within 0.4 Å of the sum of their covalent radii but not across four-membered rings, and their means are over the atoms other than hydrogen. The mean bond length averages each kind of bond's median, and leaves out bonds to hydrogen. The formation energy is from the elements' crystals and molecules, with no correction. The electrons' responses are plain r²SCAN's. The spectrum is of independent electrons on a finer mesh, with the empty bands raised by HSE06's shift. The index is at 633 nm, from ε∞ in a finite field, with that spectrum's dispersion.", "check_against_measurements": {"summary": "Against measurements on deposited films, at their measured densities, this method's mean error, and its root-mean-square error in a change, were: Young's modulus 15% high and 31% (9 cases, and 4 with no value); index 31% high and 76% (10 cases, and 7 with no value); dielectric constant κ 4% low and 23% (13 cases, and 1 with no value). Over amorphous materials of all sorts, they were 1% high and 2% for 50 bond lengths, and 1% high and 13% for 53 coordination numbers. The index did no better than predicting no change. No formation energy or thermal conductivity was compared.", "properties": {"Young's modulus": {"bar": "missed, with an error in a change of 31%, against a bar of 22% and 143% for predicting no change", "least_change_taken_as_resolved": "37%"}, "dielectric constant κ": {"bar": "missed, with an error in a change of 23%, against a bar of 15% and 40% for predicting no change", "least_change_taken_as_resolved": "27%"}, "mean bond length": {"bar": "missed, with an error in a change of 2.7% among films, against a bar of 2% and 22% for predicting no change", "least_change_taken_as_resolved": "4%"}, "mean coordination number": {"bar": "missed, with an error in a change of 13% (15% among films), against a bar of 10% and 69% for predicting no change", "least_change_taken_as_resolved": "17%"}}, "failed": {"refractive index": "an error in a change of 76%, against a bar of 3.5% and 18% for predicting no change"}}, "atoms_in_the_cell": {"C": 58, "H": 40, "Si": 28}, "density_g_per_cm3": 2.333, "youngs_modulus_gpa": 155.248, "mean_coordination": 3.977, "mean_bond_length_angstrom": 1.796, "formation_energy_ev_per_atom": 0.147, "pressure_gpa": 4.892, "bulk_modulus_gpa": 101.168, "shear_modulus_gpa": 62.387, "failures": [], "structure_from_the_learned_potential": {"cubic_cell_side_angstrom": 10.273, "positions_angstrom": {"C": [[1.476, 2.617, 7.057], [6.54, 4.751, 6.39], [6.044, 0.852, 4.176], [4.701, 6.418, 5.917], [0.616, 1.172, 1.796], [7.543, 5.958, 6.078], [9.978, 5.147, 4.076], [2.274, 1.638, 6.301], [4.645, 5.289, 9.985], [0.973, 1.762, 8.41], [1.515, 2.528, 3.723], [9.204, 0.043, 8.444], [9.902, 6.823, 8.194], [3.109, 1.769, 2.072], [6.108, 2.527, 8.269], [3.714, 1.63, 6.057], [2.274, 4.812, 5.237], [9.596, 1.72, 5.923], [8.023, 4.685, 8.916], [0.146, 3.004, 6.228], [6.769, 1.276, 8.807], [5.158, 5.428, 7.014], [0.623, 1.474, 3.29], [5.778, 9.016, 0.722], [4.152, 4.354, 7.376], [3.913, 7.897, 8.392], [8.859, 10.012, 3.702], [6.54, 8.235, 3.659], [0.291, 0.39, 7.886], [2.452, 0.064, 0.319], [9.626, 8.64, 1.016], [6.725, 7.282, 9.005], [10.196, 2.515, 9.296], [3.635, 2.672, 9.912], [0.15, 0.452, 6.382], [9.623, 4.091, 6.857], [7.884, 6.277, 1.458], [7.074, 9.362, 6.296], [8.048, 0.859, 0.952], [7.429, 5.613, 2.81], [2.077, 0.655, 1.661], [5.071, 5.999, 1.04], [5.116, 5.992, 4.522], [1.843, 5.417, 8.442], [0.733, 6.311, 0.252], [8.088, 1.903, 6.391], [9.162, 3.717, 1.389], [0.334, 6.125, 3.029], [0.001, 6.984, 6.698], [0.495, 5.745, 9.071], [1.951, 3.82, 0.891], [8.075, 2.642, 3.551], [2.789, 2.579, 3.295], [5.908, 3.767, 5.335], [3.186, 2.932, 1.079], [6.406, 3.511, 1.03], [1.594, 0.393, 5.93], [5.123, 4.497, 4.153]], "H": [[6.632, 8.319, 8.687], [3.31, 8.022, 9.293], [9.15, 9.311, 8.847], [2.067, 9.825, 6.464], [2.415, 6.332, 8.289], [5.9, 1.057, 3.112], [9.902, 9.826, 6.061], [1.078, 6.996, 6.533], [6.005, 9.191, 6.454], [1.751, 9.553, 0.039], [3.839, 1.835, 4.977], [5.406, 9.212, 1.728], [0.884, 6.923, 3.544], [0.967, 9.832, 8.12], [8.806, 8.582, 0.29], [3.633, 6.587, 6.003], [6.966, 8.241, 2.663], [1.01, 0.538, 3.703], [4.489, 8.815, 8.263], [9.576, 9.291, 4.111], [3.416, 9.842, 0.429], [4.059, 0.596, 6.153], [4.104, 1.315, 2.099], [3.414, 0.485, 8.205], [5.457, 8.301, 3.562], [1.795, 0.132, 4.888], [9.899, 7.954, 6.365], [2.193, 10.124, 2.404], [3.219, 7.859, 7.554], [3.961, 3.567, 1.542], [7.547, 8.406, 6.509], [5.154, 7.401, 6.097], [4.229, 6.569, 1.445], [2.094, 5.879, 5.139], [4.894, 8.847, 0.106], [5.09, 0.528, 4.565], [4.506, 6.541, 3.794], [1.247, 7.259, 0.062], [0.219, 8.816, 0.387], [10.044, 7.782, 8.691]], "Si": [[6.499, 7.223, 0.59], [7.58, 3.526, 7.455], [9.347, 10.214, 1.874], [6.926, 2.322, 4.905], [7.191, 9.708, 4.445], [1.665, 5.398, 1.761], [9.356, 5.585, 5.815], [0.841, 3.859, 4.737], [3.349, 4.252, 3.831], [8.008, 6.348, 8.099], [7.878, 4.641, 0.432], [2.972, 4.462, 9.626], [4.901, 2.854, 6.83], [7.749, 2.474, 1.737], [5.844, 4.762, 2.318], [6.476, 0.37, 0.166], [6.871, 6.564, 4.354], [2.676, 1.274, 9.203], [8.658, 1.38, 9.538], [7.692, 0.432, 7.394], [2.402, 4.335, 7.037], [5.091, 6.422, 8.582], [5.318, 3.454, 9.734], [9.77, 4.226, 8.657], [8.711, 4.307, 3.115], [9.678, 6.851, 1.498], [9.323, 1.453, 4.138], [0.381, 2.832, 0.815]]}}, "structure_relaxed_by_dft": {"cubic_cell_side_angstrom": 10.273, "positions_angstrom": {"C": [[1.497, 2.616, 7.016], [6.514, 4.774, 6.414], [6.024, 0.867, 4.138], [4.664, 6.396, 5.927], [0.611, 1.134, 1.776], [7.546, 5.981, 6.106], [9.984, 5.15, 4.095], [2.285, 1.621, 6.324], [4.714, 5.312, 9.999], [0.954, 1.732, 8.408], [1.469, 2.522, 3.692], [9.184, 0.021, 8.453], [9.928, 6.838, 8.199], [3.094, 1.724, 2.074], [6.121, 2.553, 8.267], [3.737, 1.632, 6.069], [2.284, 4.805, 5.187], [9.583, 1.687, 5.928], [8.023, 4.699, 8.928], [0.12, 2.977, 6.212], [6.778, 1.304, 8.826], [5.17, 5.446, 7.044], [0.594, 1.445, 3.268], [5.734, 9.059, 0.758], [4.127, 4.354, 7.51], [3.951, 7.95, 8.411], [8.822, 9.983, 3.692], [6.492, 8.218, 3.671], [0.281, 0.363, 7.901], [2.441, 0.039, 0.296], [9.646, 8.616, 1.01], [6.762, 7.332, 9.049], [10.179, 2.505, 9.258], [3.729, 2.59, 9.932], [0.144, 0.429, 6.391], [9.598, 4.059, 6.863], [7.903, 6.301, 1.477], [6.972, 9.382, 6.293], [8.036, 0.861, 0.956], [7.448, 5.617, 2.835], [2.066, 0.608, 1.649], [5.078, 6.023, 1.077], [5.094, 5.978, 4.528], [1.862, 5.436, 8.41], [0.794, 6.29, 0.257], [8.079, 1.882, 6.405], [9.191, 3.723, 1.394], [0.384, 6.084, 3.02], [0.013, 7.011, 6.694], [0.537, 5.754, 9.064], [2.009, 3.747, 0.801], [8.072, 2.647, 3.577], [2.731, 2.578, 3.248], [5.872, 3.772, 5.364], [3.224, 2.873, 1.071], [6.441, 3.524, 1.046], [1.591, 0.384, 5.939], [5.098, 4.475, 4.144]], "H": [[6.68, 8.369, 8.713], [3.308, 8.053, 9.291], [9.135, 9.301, 8.885], [2.082, 9.817, 6.458], [2.45, 6.347, 8.25], [5.919, 1.096, 3.072], [9.909, 9.792, 6.069], [1.093, 7.052, 6.51], [5.877, 9.325, 6.404], [1.757, 9.513, 0.0], [3.85, 1.923, 5.015], [5.361, 9.279, 1.764], [0.95, 6.892, 3.52], [0.959, 9.804, 8.141], [8.818, 8.528, 0.292], [3.59, 6.546, 6.023], [6.925, 8.221, 2.674], [0.974, 0.505, 3.693], [4.525, 8.878, 8.309], [9.552, 9.279, 4.12], [3.423, 9.843, 0.387], [4.096, 0.598, 6.125], [4.086, 1.258, 2.159], [3.343, 0.514, 8.142], [5.403, 8.273, 3.584], [1.797, 0.161, 4.889], [9.872, 7.974, 6.362], [2.175, 10.065, 2.387], [3.287, 7.903, 7.545], [3.977, 3.528, 1.549], [7.334, 8.379, 6.529], [5.094, 7.399, 6.087], [4.217, 6.564, 1.492], [2.051, 5.863, 5.063], [4.854, 8.85, 0.144], [5.052, 0.528, 4.485], [4.497, 6.545, 3.797], [1.321, 7.245, 0.096], [0.24, 8.816, 0.384], [10.078, 7.794, 8.709]], "Si": [[6.509, 7.255, 0.636], [7.607, 3.536, 7.436], [9.329, 10.187, 1.87], [6.9, 2.327, 4.919], [7.148, 9.698, 4.436], [1.712, 5.297, 1.763], [9.37, 5.595, 5.83], [0.829, 3.854, 4.736], [3.328, 4.292, 3.728], [8.016, 6.372, 8.111], [7.891, 4.667, 0.444], [3.115, 4.446, 9.455], [4.908, 2.882, 6.857], [7.782, 2.488, 1.754], [5.859, 4.762, 2.339], [6.468, 0.376, 0.143], [6.859, 6.554, 4.379], [2.668, 1.274, 9.21], [8.644, 1.398, 9.523], [7.665, 0.409, 7.398], [2.402, 4.369, 6.98], [5.141, 6.465, 8.6], [5.378, 3.463, 9.757], [9.779, 4.245, 8.67], [8.725, 4.311, 3.132], [9.722, 6.824, 1.5], [9.302, 1.428, 4.137], [0.399, 2.81, 0.781]]}}, "run_times": ["melt and quenches on learned NEPs in LAMMPS, and an anneal on PET-MAD-S 1.6, 6 runs (126 to 132 atoms): 5,736 to 6,002 s each on 4 vCPUs (AMD EPYC).", "r²SCAN+rVV10 relaxation in VASP, 6 runs (126 to 132 atoms): 414 to 825 s each on 16 vCPUs (AMD EPYC, Intel Xeon).", "r²SCAN response to a field in VASP, 4 runs (130 to 132 atoms): 540 to 1,269 s each on 16 vCPUs (AMD EPYC, Intel Xeon).", "r²SCAN+rVV10 force constants in VASP, 3 runs (130 to 131 atoms): 411 to 687 s each on 16 vCPUs (AMD EPYC, Intel Xeon).", "r²SCAN+rVV10 elastic constants in VASP, 6 runs (126 to 132 atoms): 558 to 804 s each on 16 vCPUs (AMD EPYC, Intel Xeon).", "HSE06 levels in VASP, 4 runs (130 to 132 atoms): 72 to 102 s each on 16 vCPUs (AMD EPYC, Intel Xeon).", "r²SCAN optical spectrum in VASP, 4 runs (130 to 132 atoms): 237 to 371 s each on 16 vCPUs (AMD EPYC, Intel Xeon).", "r²SCAN+rVV10 force constants in VASP, with no result: 344 s on 16 vCPUs (Intel Xeon)."]}